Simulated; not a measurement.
{"formula": "CaLaAl2", "space_group": "Amm2", "property": "optical response and colour of a metal", "method": {"name": "r²SCAN", "program": "dft", "known_error": "In our tests on 21 metals, its reflectance near 633 nm missed the measured one by 4 percentage points in the median, but by 19 to 28 in copper, TiN and AuAl₂, and in an earlier test by 38 in VN."}, "notes": ["The spectrum is that of independent particles, without local fields or spin–orbit coupling. The free electrons' damping isn't calculated, but taken as 0.1 eV. The transitions between bands are smeared by 0.1 eV, and their lifetimes, which would smooth peaks and dips, are left out.", "A reflectance is a flat surface's at normal incidence, and the colour is that of its mirror reflection in daylight. They and ε are means over polarisations. The film is free-standing and has that mean ε, and the sunlight is AM1.5G. The sphere is far smaller than the wavelength, and a value for a range is a mean over photon energy. The dip is the lowest clear local minimum from 390 to 750 nm, and its place is only rough.", "r²SCAN misplaces the f levels of La, so the transitions from or to them are unreliable.", "The lowest plasmon is taken as the first energy at which ε₁ rises through zero with an ε₂ under 2, or under 5 if that zero is sharp. The strongest peak of energy loss can lie far higher. Over 8 eV ε₁ often grazes zero, so the plasmon can be many eV wide, and another zero could have counted. Its energy hasn't been tested against measurement."], "caution": "The crystal's structure or ground state is in some doubt; see the notes after the results.", "values": {"unscreened_plasma_energy_of_free_electrons_eV": 2.43, "least_unscreened_plasma_energy_over_polarisations_eV": 2.0, "polarisation_of_plasmon_and_onset": "along a", "lowest_plasmon_eV": 11.49, "interband_onset_eV": null, "reflectance_percent": {"450 nm": 56, "550 nm": 55, "633 nm": 50, "650 nm": 52}, "permittivity_at_633_nm": {"ε1": -0.59, "ε2": 16}, "dip_in_reflectance": {"wavelength_nm": 610, "reflectance_percent": 49}, "interband_ε2": {"0.5 eV": 40, "0.75 eV": 29, "1 eV": 26, "1.25 eV": 27, "1.5 eV": 22, "2 eV": 15, "3 eV": 6.3, "5 eV": 6.9}, "plasmonic_quality_−ε1/ε2_at_633_nm": 0.04, "colour_CIELAB": {"L*": 78, "a*": -5, "b*": -1, "C*": 5}, "sunlight_absorbed_by_an_opaque_piece_percent": 46, "daylight_through_a_10_nm_film_percent": 27, "width_of_hyperbolic_range_eV": 0.0, "absorption_of_a_small_sphere_in_water_um2_per_um3": {"400 to 700 nm": 24, "700 to 1350 nm": 6.0}, "mean_interband_ε2_from_800_to_2500_nm": 28}, "structure": {"cell": {"a": 4.39, "b": 4.614, "c": 11.593}, "sites": [["Ca", "2a", 0, 0, 0], ["La", "2b", 0.5, 0, 0.2806], ["Al", "2a", 0, 0, 0.7047], ["Al", "2b", 0.5, 0, 0.5739]], "relaxed_in": "r²SCAN", "starting_structure": "a calculated one from the Alexandria database"}, "ground_state": {"method": "r²SCAN", "program": "dft", "energy_above_hull_meV_per_atom": 75, "magnetic_order": "none"}, "notes_on_the_results": {"notes": ["The free electrons' plasma energy is 2.43 eV (2.7 along a, 2.5 along b and 2.0 along c). The plasmon is given for light polarised along a, where the crystal conducts best. That polarisation's ε₁ first rises through zero at 0.41 eV, but with an ε₂ of 56 that is too damped to count as a plasmon. The lowest zero that is sharp, or has little loss, is the plasmon at 11.49 eV.", "Up to 8 eV, the mean ε₂ of the transitions between bands has a local peak of 7.6 at 4.8 eV. For light polarised along a, the ε₂ of the transitions between bands is already over 1 at 0.3 eV, the lowest energy that is looked at, so no onset is given. A clear window, in which it stays under 1 just above the plasmon, is looked for only where the plasmon lies under 5 eV.", "At 633 nm, by axis, ε is 0.53 + 16i along a, −2.0 + 14i along b and −0.34 + 16i along c.", "Between 0.5 and 5 eV, a small sphere of it in water absorbs with its most prominent peak at 3.34 eV, where its cross-section for each volume is 58 μm² per μm³ and ε is −1.8 + 4.9i for the polarisation that absorbs most. The sphere's plasmon needs ε₁ near −3.5 and a small ε₂.", "From 0.32 eV to 0.95 eV, ε₁ is negative for one polarisation and positive for another, and that is the widest of several such stretches. But to count as hyperbolic it has to be larger in size than ε₂ in both, and no such range is 0.05 eV wide. Within that stretch it comes nearest at 0.80 eV, where ε is −0.09 + 33i along a, −9.7 + 25i along b and 19 + 23i along c.", "The remaining notes are on the crystal's structure and ground state.", "The crystal's relaxation moved far from the starting structure."]}, "run_times": {"this_property": ["r²SCAN single point with independent-particle optics (4 atoms, 480 k-points, 240-point k-mesh for the optics, 65 bands, k·p interpolation between the k-points): 35 s on 4 vCPUs (AMD EPYC)."]}}